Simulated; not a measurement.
{"formula": "Hg2P3Cl", "space_group": "C2/c", "property": "spin–orbit splittings at the band edges", "method": {"name": "r²SCAN with spin–orbit coupling", "program": "dft", "known_error": "In our tests on 11 semiconductors with no atom heavier than tellurium, r²SCAN's split-off energies were typically 5% under the measured ones (in Carrier and Wei, arXiv:cond-mat/0403409), while its gaps are usually too narrow, and its spin splittings have had only one test against measurement (Sakano et al., arXiv:1205.3005)."}, "notes": ["The bands, and so the gap, were made self-consistent with spin–orbit coupling, with no atom moved.", "The crystal has an inversion, which with time reversal keeps every level twofold, so no band's spins are split.", "Coordinates of k are in the reciprocal axes of the conventional cell.", "The remaining notes are on the crystal's structure and ground state.", "The gap in r²SCAN is typically 20 to 30% too narrow, by our tests."], "values": {"r²SCAN_gap_without_the_coupling_eV": 1.38, "r²SCAN_gap_with_the_coupling_eV": 1.37, "valence_top_at": "near k = (0.85, 0, −0.29)", "conduction_bottom_at": "near k = (0, 0.58, 0)", "valence_spin_splitting_meV": 0, "valence_spin_splitting_coefficient_α_eV_Å": 0, "conduction_spin_splitting_meV": 0, "conduction_spin_splitting_coefficient_α_eV_Å": 0}, "structure": {"cell": {"a": 7.902, "b": 8.888, "c": 7.697, "beta": 97.99}, "sites": [["Hg", "8f", 0.2238, 0.1352, 0.1673], ["P", "4e", 0, 0.306, 0.25], ["P", "8f", 0.117, 0.4426, 0.4736], ["Cl", "4e", 0, 0.8722, 0.25]], "relaxed_in": "r²SCAN", "starting_structure": "a calculated one from the Materials Project"}, "ground_state": {"method": "r²SCAN", "program": "dft", "energy_above_hull_meV_per_atom": 0, "magnetic_order": "none"}, "notes_on_the_results": {"notes": ["Without the coupling, neither edge is a threefold level that lies clear of the other bands, so no split-off energy is given."]}, "run_times": {"this_property": ["r²SCAN+SOC single point with band energies (12 atoms, 36 k-points, with a search for the band edges over many further k-points): 13 s on 16 vCPUs (AMD EPYC)."]}}